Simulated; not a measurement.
{"film": "hydrogenated amorphous silicon carbonitride (SiCN:H) with 21% H", "guest": "Au", "method": "Plane-wave PAW DFT in our DFT code, at Γ, in fixed periodic cells with one added atom of the guest. Many starts were proposed by a learned potential, and r²SCAN found every structure here, with a cutoff of 330 eV, coarse grids and a held total spin. Energies are single points at those structures, with a free spin and the program's search for lower electronic states, in r²SCAN, r²SCAN+rVV10 and PBEsol at 570 eV, and in HSE06 and DD-PBE0 at 510 eV. (The cutoffs are smooth, and the program's warnings quote their upper ends, 10% higher.) Another method may prefer another site, spin or path than r²SCAN's. DD-PBE0 is PBE0 with 1/ε∞ of exact exchange, here 0.23. A full shell with a wide gap was tested for a magnetic state only in r²SCAN. There is no spin–orbit coupling, and no thermal or zero-point term. A cell's highest filled and lowest empty Kohn–Sham levels are given where they lie at the guest, shifted for its images, which can put them outside the gap.", "cells": "The film is modelled by 5 periodic cells, with no surface, which were chosen from 12 for a low energy and a wide gap. Each was built from chosen groups, with no dangling bond, by Wooten, Winer and Weaire's bond switching on our own rough springs, at a chosen 2.35 g/cm³, so its chemistry is assumed, and a deposited film has more defects. The learned potential PET-MAD-S 1.6 then relaxed each, with or without a brief anneal, and kept whichever of 60 or more local disturbances lowered it, and r²SCAN+rVV10 relaxed it to zero stress. This record uses 2 of them. Once relaxed, the first has one twofold N.", "check_against_measurements": "We found no measured energy of solution or charge level to check these against. Ten ions' bonds in silica, two silicate glasses and As₂Se₃ were a mean of 3.7% from those in X-ray absorption, and mostly too long, which missed our mark of 3%. The measured ions have compensating charges nearby, which these lack, and six are in a glass of another composition.", "known_errors": "Cells scatter by a median 0.14 eV, and in 10 trials another seed's first search moved the stablest energy by a mean of 0.15 eV (each about 6% of a typical one), and at worst by 0.65 eV. In cells four times as large, 9 energies at charge +1 moved by a mean of 0.02 eV (about 1%), 16 at +2 by 0.10 eV (2%), and 10 at higher charges by 0.25 eV (5%), and at worst by 0.53 eV. About a tenth of charged sites have a potential that is centred away from the guest, and can be further off. VASP's r²SCAN, at the same structures, differed from 21 energies of solution by a mean of 0.04 eV (1.5%). A search twice as hard found a site over 0.1 eV lower for 16 of 81 charges, and ended that much higher for 3. Real films have rarer and deeper sites, and other defects, than a few small cells do, and their density may differ.", "film_alone": {"atoms_in_a_cell": {"Si": 46, "N": 32, "C": 26, "H": 28}, "density_g_per_cm3": 2.51, "r²SCAN_permittivity_at_Γ_as_a_median_of_three_cells": {"static": 7.48, "optical": 4.29}, "gap_at_Γ_eV": {"r²SCAN": 3.16, "r²SCAN+rVV10": 3.14, "PBEsol": 2.68, "HSE06": 3.91, "DD-PBE0": 4.5}, "flaws_summed_over_these_cells": {"N with 2 bonds": 1, "C with 5 bonds": 1, "Si with 5 bonds": 1, "N with 4 bonds": 1}}, "definitions": "An energy of solution is that of moving one atom from its own crystal (fcc Au, relaxed in each semilocal method on a dense mesh), or from the vacuum, to the lowest site found in a cell. Any electrons go to or from the middle of that method's gap. A real contact sets another Fermi level, and each eV higher adds the charge × 1 eV, so a negative energy needn't mean that the metal dissolves. A charge is the whole cell's, and needn't be the guest's oxidation state. Its images are corrected by Kumagai and Oba's scheme. Charges from −1 to +3 were tried. A learned potential relaxed over 100 starts in a cell, in its voids and its bonds, and at each charge r²SCAN relaxed the lowest few and some others. The guest replaces no atom, so a slow reaction with the film could end lower. A charge has values only if r²SCAN leaves no loose electron, hole or spin in the film in at least half of the cells, though the film's own bonds may take up or give a pair of electrons. A level under 0 or over the gap lies in a band. Two of the film's atoms count as bonded up to 0.33 Å over their covalent radii's sum, unless both are Si, Ge, B or P and they share two or more N, O or C neighbours. A bond is listed as broken or made only if their distance also changes by over 0.5 Å, and a metal's contacts with metals, Si or Ge aren't listed.", "stablest_charge_at_mid-gap": {"r²SCAN": "0", "r²SCAN+rVV10": "0", "PBEsol": "+1", "HSE06": "0", "DD-PBE0": "0"}, "its_mean_energy_of_solution_eV": {"from_its_crystal": {"r²SCAN": 0.41, "r²SCAN+rVV10": 0.36}, "from_the_free_atom": {"r²SCAN": -3.02, "r²SCAN+rVV10": -3.46, "PBEsol": -3.12, "HSE06": -2.23, "DD-PBE0": -2.24}}, "references'_moments_μB": {"the_free_atom": 1.0}, "mean_charge_levels_over_the_valence_edge_eV": {"r²SCAN": {"+3/+1": 0.04, "+1/0": 1.3, "0/−1": 1.85}, "r²SCAN+rVV10": {"+3/+1": 0.01, "+1/0": 1.31, "0/−1": 1.83}, "PBEsol": {"+3/+1": -0.08, "+1/−1": 1.44}, "HSE06": {"+3/+1": 0.67, "+1/0": 1.93, "0/−1": 2.34}, "DD-PBE0": {"+3/+1": 0.95, "+1/0": 2.23, "0/−1": 2.62}}, "methods_agree_on": {"the_stablest_charge": false, "the_sign_from_its_crystal": true, "the_sign_from_the_free_atom": true}, "by_charge": {"−1": {"mean_from_its_crystal_eV": {"r²SCAN": 0.68, "r²SCAN+rVV10": 0.62, "PBEsol": 0.81}, "mean_from_the_free_atom_eV": {"r²SCAN": -2.75, "r²SCAN+rVV10": -3.2, "PBEsol": -2.92, "HSE06": -1.84, "DD-PBE0": -1.86}, "r²SCAN_lowest_sites": {"cell 1": {"charge_correction_in_that_eV": 0.23, "film's_bonds_changed": {"broken": {"Si–N": 1, "Si–C": 1}, "made": {"Si–C": 1, "Si–N": 1}}, "neighbours_Å": "H 2.23, Si 2.26, N 2.29", "guest's_Bader_charge_e": -0.69, "cell's_moment_μB": 0, "atoms_within_3.6_Å_of_the_guest_xyz": "H -1.73 1.15 0.79; Si 0.34 1.99 -1.00; N 1.22 -1.24 1.49; H -0.62 -2.11 -1.34; H 0.64 -1.23 -2.19; H 0.75 -2.14 1.61; H -1.81 -1.80 1.52; C -0.19 -1.93 -2.34; N 2.07 2.06 -0.92; Si 1.06 -0.11 2.91; H 2.78 0.90 1.07; N -2.10 1.63 1.63; N 0.89 1.59 2.53; Si 2.79 -1.38 0.54; Si 2.87 0.50 -1.36; N 0.19 2.12 -2.63; H -2.84 -1.31 -1.32; N 2.84 -1.49 -1.20; N -0.66 3.38 -0.46; C 3.50 0.29 0.54; Si -0.78 2.35 2.57"}, "cell 2": {"from_its_crystal_eV": 0.49, "charge_correction_in_that_eV": 0.26, "film's_bonds_changed": {"broken": {"Si–N": 1, "Si–C": 1}}, "neighbours_Å": "H 1.78, C 2.23, Si 2.32, Si 2.38", "guest's_Bader_charge_e": -0.48, "cell's_moment_μB": 0, "highest_filled_level": {"over_the_film's_valence_edge_eV": 1.58, "share_on_the_guest": 0.18}, "lowest_empty_level": {"over_the_film's_valence_edge_eV": 3.23, "share_on_the_guest": 0.18}}}}, "0": {"mean_from_its_crystal_eV": {"r²SCAN": 0.41, "r²SCAN+rVV10": 0.36, "PBEsol": 0.86}, "mean_from_the_free_atom_eV": {"r²SCAN": -3.02, "r²SCAN+rVV10": -3.46, "PBEsol": -2.88, "HSE06": -2.23, "DD-PBE0": -2.24}, "r²SCAN_lowest_sites": {"cell 1": {"film's_bonds_changed": {"broken": {"Si–H": 3, "Si–C": 4, "Si–N": 4}, "made": {"Si–H": 1, "Si–N": 4, "Si–C": 1, "Si–Si": 1, "C–H": 2}}, "neighbours_Å": "N 2.18, Si 2.23", "cell's_moment_μB": 1.0}, "cell 2": {"from_its_crystal_eV": 0.58, "film's_bonds_changed": {"broken": {"Si–N": 1, "Si–C": 1}}, "neighbours_Å": "H 1.76, C 2.22, Si 2.38, Si 2.44", "guest's_Bader_charge_e": -0.34, "cell's_moment_μB": 1.0, "guest's_Hirshfeld_moment_μB": 0.23, "highest_filled_level": {"over_the_film's_valence_edge_eV": 0.78, "share_on_the_guest": 0.18}, "lowest_empty_level": {"over_the_film's_valence_edge_eV": 1.43, "share_on_the_guest": 0.19}, "atoms_within_3.6_Å_of_the_guest_xyz": "H -1.05 0.91 -1.08; C 1.68 -1.12 0.91; Si -1.30 -1.33 1.48; Si 2.26 -0.56 -0.72; H 0.20 0.51 2.48; H -2.09 1.40 0.86; Si -0.92 0.50 -2.64; N 0.03 -3.06 -0.54; Si 0.87 -2.83 0.99; H 1.36 2.22 1.76; N 0.76 0.68 -2.98; H -0.36 2.28 2.17; H -3.14 0.78 -0.40; N -0.84 -1.20 -2.92; N 2.03 -1.77 -1.89; N 0.87 0.48 3.24; C -3.00 1.57 0.31; Si 2.13 -0.52 2.64; N -2.57 -2.31 0.66; C -0.35 -2.71 2.29; H 1.42 3.14 -0.96; C 3.38 0.88 -0.87"}}}, "+2": {"mean_from_its_crystal_eV": {"r²SCAN": 2.87, "r²SCAN+rVV10": 2.8, "PBEsol": 3.04}, "mean_from_the_free_atom_eV": {"r²SCAN+rVV10": -1.02, "HSE06": -0.13, "DD-PBE0": -0.13}, "r²SCAN_lowest_sites": {"cell 1": {"charge_correction_in_that_eV": 0.66, "film's_bonds_changed": {"broken": {"Si–H": 3, "Si–C": 4, "Si–N": 4}, "made": {"Si–H": 1, "Si–N": 4, "Si–C": 1, "Si–Si": 1, "C–H": 2}}, "neighbours_Å": "N 2.19, Si 2.22", "cell's_moment_μB": 1.0, "atoms_within_3.6_Å_of_the_guest_xyz": "N -0.62 1.92 -0.84; Si 0.37 -2.18 0.27; H -2.47 -0.01 -0.33; H -1.39 -1.03 1.80; H 1.94 -1.19 -1.59; H -1.49 -2.34 -0.94; N 0.94 2.44 1.40; Si -0.49 2.94 0.68; H 0.36 -1.44 -2.72; Si 0.70 2.24 -2.08; N -0.73 -2.98 -0.71; N 3.03 -0.60 0.85; N 2.25 2.05 -1.27; C -3.18 0.83 -0.38; H 0.56 1.22 -3.13; Si -2.29 2.01 -1.52; C -1.81 -1.79 2.46; Si 2.29 2.73 0.37"}, "cell 2": {"from_its_crystal_eV": 3.31, "charge_correction_in_that_eV": 0.58, "film's_bonds_changed": {"broken": {"Si–N": 1, "Si–C": 3}, "made": {"Si–N": 2, "C–C": 1}}, "neighbours_Å": "H 1.73, C 2.15, Si 2.40, Si 2.47", "guest's_Bader_charge_e": -0.25, "cell's_moment_μB": 1.0, "guest's_Hirshfeld_moment_μB": 0.22, "highest_filled_level": {"over_the_film's_valence_edge_eV": 0.16, "share_on_the_guest": 0.18}, "lowest_empty_level": {"over_the_film's_valence_edge_eV": 0.83, "share_on_the_guest": 0.18}, "atoms_within_3.6_Å_of_the_guest_xyz": "H -1.09 0.80 -1.09; C 1.67 -1.00 0.91; Si -1.22 -1.47 1.46; Si 2.29 -0.58 -0.74; H 0.31 0.51 2.48; H -2.05 1.25 0.95; Si -0.87 0.35 -2.62; H 1.23 2.34 1.42; N 0.83 0.56 -2.90; Si 1.09 -2.75 0.91; H -3.05 0.66 -0.37; H -0.27 2.22 2.29; N 0.17 -3.23 -0.52; C -2.94 1.45 0.37; N -0.74 -1.36 -2.91; H 1.28 2.73 -1.38; N 2.10 -1.87 -1.84; N 0.96 0.44 3.26; Si 2.18 -0.58 2.67; N -2.48 -2.45 0.65"}}}, "+3": {"mean_from_its_crystal_eV": {"r²SCAN": 3.77, "r²SCAN+rVV10": 3.72, "PBEsol": 3.45}, "mean_from_the_free_atom_eV": {"r²SCAN": 0.34, "r²SCAN+rVV10": -0.09, "PBEsol": -0.29, "HSE06": 0.36, "DD-PBE0": 0.38}, "r²SCAN_lowest_sites": {"cell 1": {"charge_correction_in_that_eV": 1.46, "film's_bonds_changed": {"broken": {"Si–C": 3, "Si–H": 1}, "made": {"Si–N": 2, "Si–H": 1, "C–C": 1}}, "neighbours_Å": "H 1.71, C 2.07", "guest's_Bader_charge_e": 0.03, "cell's_moment_μB": 0, "atoms_within_3.6_Å_of_the_guest_xyz": "H -0.51 0.30 1.60; C -0.01 -0.47 -2.02; H -0.62 -2.37 -0.09; Si 0.03 1.81 1.92; Si -1.78 0.27 -1.96; N 0.58 2.64 0.48; H 2.71 0.25 -0.64; H -1.77 -1.81 1.46; H -1.88 2.23 -0.48; Si 1.82 2.33 -0.86; H 2.85 -1.25 0.30; C -2.65 1.55 -0.85; Si 0.32 -2.31 -2.19; N -0.52 -3.06 -0.82; H -3.17 1.12 0.01; C 3.18 1.22 -0.44; H 1.87 0.70 2.81; H -0.24 -1.11 3.26; Si 0.17 0.81 -3.38"}, "cell 2": {"from_its_crystal_eV": 4.42, "charge_correction_in_that_eV": 1.39, "film's_bonds_changed": {"broken": {"Si–C": 2}, "made": {"Si–N": 1, "C–C": 1}}, "neighbours_Å": "H 1.70, C 2.04, Si 2.44", "guest's_Bader_charge_e": -0.08, "cell's_moment_μB": 0, "atoms_within_3.6_Å_of_the_guest_xyz": "H 0.44 0.77 -1.45; C -0.62 -1.00 1.66; Si 0.62 1.47 1.85; H -0.54 -0.30 2.52; Si 0.46 2.39 -0.93; N -2.58 0.31 -1.54; C -2.07 -1.56 1.58; C 0.95 2.89 0.74; C -1.34 2.96 -0.58; Si 0.19 -2.58 2.15; Si -2.83 1.82 -0.71; C 1.93 0.74 2.81; H 2.54 1.85 -1.73"}}}}, "doubts": ["Some of these results are doubtful; see the notes after them."], "notes_on_the_results": {"doubts": ["At charge −1 in cell 1, a site that was lower only by the film's own settling was passed over.", "At charge −1 in cell 1, the film ends 1.33 eV lower in r²SCAN once the guest is taken out again, and that gain isn't counted.", "At charge −1 in cell 2, the guest binds to or undoes a flaw of the cell's own (N with 4 bonds), which may hold some of the charge, and may be rarer in a real film.", "At charge 0 in cell 1, in r²SCAN, r²SCAN+rVV10, PBEsol, HSE06 and DD-PBE0, much of the spin lies in the film, away from the guest.", "At charge 0 in cell 1, the guest binds to or undoes a flaw of the cell's own (C with 5 bonds, N with 2 bonds), which may hold some of the charge, and may be rarer in a real film.", "At charge 0 in cell 1, the film ends 4.59 eV lower in r²SCAN once the guest is taken out again, and that gain isn't counted.", "At charge 0 in cell 2, the guest binds to or undoes a flaw of the cell's own (N with 4 bonds), which may hold some of the charge, and may be rarer in a real film.", "At charge 0, the cells' sites rank quite differently in PBEsol than in r²SCAN, so the mean there is probably too high, and its levels unsure.", "At charge +1 in cell 1, the guest binds to or undoes a flaw of the cell's own (N with 2 bonds), which may hold some of the charge, and may be rarer in a real film.", "At charge +1 in cell 1, a site that was lower only by the film's own settling was passed over.", "At charge +1 in cell 2, the guest binds to or undoes a flaw of the cell's own (N with 4 bonds), which may hold some of the charge, and may be rarer in a real film.", "At charge +2 in cell 1, in r²SCAN, r²SCAN+rVV10, PBEsol, HSE06 and DD-PBE0, a hole lies in the film, or in a new bond between its anions.", "At charge +2 in cell 1, the guest binds to or undoes a flaw of the cell's own (C with 5 bonds, N with 2 bonds), which may hold some of the charge, and may be rarer in a real film.", "At charge +2 in cell 1, the film ends 4.59 eV lower in r²SCAN once the guest is taken out again, and that gain isn't counted.", "At charge +2 in cell 2, the guest binds to or undoes a flaw of the cell's own (N with 4 bonds), which may hold some of the charge, and may be rarer in a real film.", "At charge +2, the cells' sites rank quite differently in PBEsol than in r²SCAN, so the mean there is probably too high, and its levels unsure.", "At charge +3 in cell 1, the guest binds to or undoes a flaw of the cell's own (C with 5 bonds, N with 2 bonds), which may hold some of the charge, and may be rarer in a real film.", "At charge +3 in cell 1, a site that was lower only by the film's own settling was passed over.", "At charge +3 in cell 1, the film ends 0.54 eV lower in r²SCAN once the guest is taken out again, and that gain isn't counted."]}, "run_times": ["the guest's starting places, by geometry alone, 2 runs: 11 to 12 s each on 4 vCPUs (AMD EPYC 9755).", "relaxations with a learned potential, and not DFT, 20 runs (133 atoms): 5 to 34 s each on one shared H100.", "relaxations at each charge, in r²SCAN at the searches' cutoff, in our DFT code, 2 runs (133 atoms): 120 to 187 s each on one H100.", "single points in r²SCAN, then r²SCAN+rVV10, then PBEsol, with the search for lower states, in our DFT code, 12 runs (132 to 133 atoms): 62 to 358 s each on 8 vCPUs (AMD EPYC, AMD EPYC 9755).", "single points in HSE06, then DD-PBE0, with the search for lower states, in our DFT code, 2 runs (132 atoms): 12 s each on one H200.", "relaxations at each charge, in r²SCAN at the searches' cutoff, in our DFT code (133 atoms): 459 s on 4 vCPUs (AMD EPYC 9755).", "relaxations of the film with the guest taken out, in r²SCAN at the searches' cutoff, in our DFT code, 6 runs (132 atoms): 66 to 635 s each on 4 vCPUs (AMD EPYC, AMD EPYC 9755).", "single points in r²SCAN, with the search for lower states, in our DFT code, 6 runs (132 atoms): 43 to 540 s each on 8 vCPUs (AMD EPYC 9755).", "single points in HSE06, then DD-PBE0, with the search for lower states, in our DFT code, 10 runs (133 atoms): 16 to 47 s each on one H100.", "the free atom in r²SCAN, in our DFT code (1 atoms): 26 s on 8 vCPUs (AMD EPYC).", "the free atom in r²SCAN+rVV10, in our DFT code (1 atoms): 33 s on 8 vCPUs (AMD EPYC).", "the free atom in PBEsol, in our DFT code (1 atoms): 16 s on 8 vCPUs (AMD EPYC).", "the free atom in HSE06, in our DFT code (1 atoms): 22 s on 8 vCPUs (AMD EPYC).", "the free atom in DD-PBE0, in our DFT code (1 atoms): 39 s on 8 vCPUs (AMD EPYC 9755).", "the guest's own crystal, relaxed in r²SCAN, in our DFT code (1 atoms): 10 s on 8 vCPUs (AMD EPYC).", "the guest's own crystal, relaxed in r²SCAN+rVV10, in our DFT code (1 atoms): 11 s on 8 vCPUs (AMD EPYC).", "the guest's own crystal, relaxed in PBEsol, in our DFT code (1 atoms): 8 s on 8 vCPUs (AMD EPYC)."]}